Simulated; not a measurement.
{"formula": "CaCrP2O7", "space_group": "P2_1/c", "property": "refractive index and optical absorption", "method": {"name": "r²SCAN+U by independent particles, moved to HSE06's gap, without excitons, local fields, phonons or spin–orbit coupling", "program": "dft", "known_error": "We have no test on magnets, and in our tests on 54 other crystals with direct gaps over 1.2 eV, it missed the refractive index measured below the gap by 3% on average."}, "notes": ["In a magnet one shift for all transitions is crude, and those within an ion's own shell, which colour many such crystals, are missing.", "The onsets share the error of HSE06's gap. In our tests on 44 magnetic insulators of 3d metals, HSE06 missed the measured gap, mostly an edge of absorption, by 0.7 eV on average, and was usually too wide.", "The remaining notes are on the crystal's structure and ground state.", "In our tests on oxides, the gap in r²SCAN with a U missed measured ones by 0.5 eV on average, and was about as often too wide as too narrow.", "r²SCAN+U can choose the wrong magnetic order, or give one to a crystal that really has none."], "caution": "The crystal's structure or ground state is in some doubt; see the notes after the results.", "values": {"refractive_index_at_long_wavelengths": 1.65, "electronic_permittivity": 2.72, "refractive_index_at_589_nm": 1.66, "refractive_index_at_589_nm_by_polarisation": {"perpendicular to the ab plane": 1.65, "along a": 1.67, "along b": 1.67}, "birefringence_at_long_wavelengths": 0.019, "birefringence_at_589_nm": 0.02, "abbe_number": 71, "onset_of_direct_absorption_at_1_per_μm_eV": 3.96, "onset_above_band_gap_eV": 0.04, "onset_of_direct_absorption_at_10_per_μm_eV": 7.67, "direct_absorption_at_589_nm_per_μm": 0, "efficiency_of_an_ideal_solar_cell_0.5_μm_thick_by_direct_absorption_percent": 0.0}, "structure": {"cell": {"a": 7.41, "b": 8.84, "c": 9.124, "beta": 117.85}, "sites": [["Ca", "4e", 0.2376, 0.042, 0.3891], ["Cr", "4e", 0.2756, 0.0724, 0.8964], ["P", "4e", 0.0083, 0.7455, 0.9575], ["P", "4e", 0.4437, 0.7233, 0.2593], ["O", "4e", 0.0502, 0.1026, 0.6505], ["O", "4e", 0.0294, 0.613, 0.3756], ["O", "4e", 0.123, 0.236, 0.9554], ["O", "4e", 0.2296, 0.6906, 0.0984], ["O", "4e", 0.403, 0.217, 0.3051], ["O", "4e", 0.4385, 0.6291, 0.8412], ["O", "4e", 0.4662, 0.5867, 0.3725]], "relaxed_in": "r²SCAN+U (U = 1 eV on Cr)", "starting_structure": "a calculated one from the Materials Project"}, "ground_state": {"method": "r²SCAN+U", "program": "dft", "energy_above_hull_meV_per_atom": 55, "magnetic_order": "antiferromagnetic"}, "notes_on_the_results": {"notes": ["Every transition is moved up by 1.96 eV, which makes the least direct gap 3.94 eV, as in HSE06. That is also its band gap, to within 0.02 eV.", "The transition across r²SCAN+U's least direct gap, at Γ, is weak: its Kane energy 2|p|²/m is 0.01 eV, as a mean over polarisations. No transition at that point up to 3.0 eV higher has a mean Kane energy of 1 eV.", "Some polarisation reaches 1 per μm at 3.94 eV, and each has done so by 5.11 eV. But they don't all reach it at once until 6.08 eV.", "Up to 11 eV, the mean ε₂, smoothed by 0.1 eV, has a peak of 0.60 at 8.1 eV.", "The remaining notes are on the crystal's structure and ground state.", "Another structure of this formula, a measured one (COD 1534853) in space group P-1, lies 40 meV per atom below the crystal."]}, "run_times": {"this_property": ["HSE06 single point with band energies (44 atoms, 20 k-points, bands at 6 k-points, spin-polarised): 2.0 min on 32 vCPUs (Intel Xeon).", "r²SCAN+U single point with independent-particle optics (44 atoms, 72 k-points, 311 bands, k·p interpolation between the k-points, spin-polarised): 3.4 min on 16 vCPUs (AMD EPYC).", "r²SCAN+U single point with independent-particle optics (44 atoms, 72 k-points, 1 k-point for the optics, 100 empty bands, spin-polarised): 5.4 min on 16 vCPUs (Intel Xeon).", "Together these used 3.4 vCPU-hours."]}}